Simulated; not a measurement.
{"formula": "Y2(CO3)3", "space_group": "I2_13", "property": "Pockels effect", "method": {"name": "r²SCAN perturbation theory for χ⁽²⁾, the Raman tensors, the Born charges and the vibrations at Γ, in a clamped cell at 0 K and at low optical frequency", "program": "The DFT code, with our own scripts for combining those by Veithen, Gonze and Ghosez's formula", "known_error": "In our tests on ten bulk crystals with gaps over 1.5 eV in r²SCAN, a main entry was typically 16% from the measured one and 0.6 to 1.3 times it, but three or four times off against films of AlN and GaN, and other entries were rougher."}, "notes": ["r is in Voigt's notation, with x, y and z along a, b and c. Symmetry gives the entries that aren't listed, and all change sign in the inverted crystal.", "Each largest value is over all polarisations of the light and directions of the field. The field's sense, which isn't given, is the one that makes r positive, and its parts' signs follow that.", "A field E changes the refractive index n by −n³rE/2.", "A direction in square brackets is a lattice vector's.", "The remaining notes are on the crystal's structure and ground state.", "The gap in r²SCAN is typically 20 to 30% too narrow, by our tests."], "values": {"largest_r_pm_per_V": 0.54, "largest_n3r_pm_per_V": 2.35, "largest_n3r_over_the_permittivity_along_the_field_pm_per_V": 0.32, "of_the_largest_r": {"light_polarised": "along [111]", "field": "along [111]", "electrons_part_pm_per_V": 0.51, "ions_part_pm_per_V": 0.03, "clamped_permittivity_along_the_field": 7.35, "vibrations_that_give_most": [{"frequency_cm-1": 258, "part_pm_per_V": 0.57, "kinetic_energy": "61% on O, 24% on Y and 15% on C"}, {"frequency_cm-1": 119, "part_pm_per_V": -0.48, "kinetic_energy": "61% on Y and 37% on O"}]}, "r_pm_per_V": {"r41": -0.47}, "electrons_parts_pm_per_V": {"r41": -0.44}, "ions_parts_pm_per_V": {"r41": -0.03}, "refractive_index": 1.629}, "structure": {"cell": {"a": 9.12}, "sites": [["Y", "8a", 0.0281, 0.0281, 0.0281], ["C", "12b", 0.3371, 0, 0.25], ["O", "12b", 0.4778, 0, 0.25], ["O", "24c", 0.0032, 0.3723, 0.2694]], "relaxed_in": "r²SCAN", "starting_structure": "a guess, made by putting other elements into another crystal's structure, and relaxing or resizing it with learned potentials"}, "ground_state": {"method": "r²SCAN", "program": "dft", "energy_above_hull_meV_per_atom": 0, "magnetic_order": "none"}, "notes_on_the_results": {"notes": ["The electrons' response keeps r²SCAN's own gap, which is about 6.5 eV on its k-mesh, though a mesh can miss the band edges. The cell is clamped, as above its acoustic resonances, so the part that a piezoelectric strain adds is left out.", "An assumed error of 0.06 eV/Å² in the force constants could change the largest r by about 0.08 pm/V.", "The product n³r is largest for about the same light and field as r.", "The ratio of n³r to the clamped permittivity along the field is largest for about the same light and field as r."]}, "run_times": {"this_property": ["r²SCAN DFPT Raman tensors and χ⁽²⁾ with their ground state (28 atoms, 2×2×2 k-mesh, 3×3×3 k-mesh for the density and further k-points of its own for the field's response): 29 s on 16 vCPUs (AMD EPYC).", "r²SCAN DFPT Γ-point phonons, permittivity and Born charges with their ground state (28 atoms, 3×3×3 k-mesh, further k-points of its own for the field's response): 43 s on 16 vCPUs (AMD EPYC).", "Together these used 19 vCPU-minutes."]}}